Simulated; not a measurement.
{"formula": "YbHgPb", "space_group": "P6_3/mmc", "property": "surface energy and work function", "of": {"face": "(0 0 0 1)", "termination": "half a plane of HgPb, with Yb at 1.80 Å beneath it as cut"}, "method": {"name": "r²SCAN on a slab", "program": "dft"}, "notes": ["The cut leaves half of one plane on each side, and a face that ends in a whole plane can have very different values.", "The cut breaks 13.4 Hg–Pb (2.93 to 3.60 Å), 13.4 Yb–Hg (3.44 Å), 13.4 Yb–Pb (3.44 Å) and 4.5 Yb–Yb (3.60 Å) bonds per nm², for the two new faces together.", "The slab is bare and stoichiometric. A learned potential (PET-OMat) chose its cut and starting positions, from which r²SCAN relaxed it, with its middle held.", "The values leave out spin–orbit coupling.", "The remaining notes are on the crystal's structure and ground state.", "A real form can lie above another if it is made at high pressure or temperature. DFT can also misrank two forms, as r²SCAN puts rutile above anatase, and hcp Co above bcc.", "r²SCAN binds trivalent Yb too weakly, by about 0.6 eV for each Yb atom beyond its usual error, and divalent YbCl₂ by 0.4, in our tests against measurement. It also puts Yb's filled 4f levels too high, which narrows the gap of a compound of divalent Yb or closes it."], "caution": "Some of these results are doubtful; see the notes after them.", "structure": {"cell": {"a": 5.083, "c": 7.201}, "sites": [["Yb", "2a", 0, 0, 0], ["Hg", "2c", "1/3", "2/3", 0.25], ["Pb", "2d", "1/3", "2/3", 0.75]], "relaxed_in": "r²SCAN", "starting_structure": "a calculated one from the Materials Project", "slab": {"atoms": 24, "thickness_A": 14.4, "surface_cell": {"a": 5.08, "b": 8.8, "gamma": 90.0}}}, "values": {"surface_energy_J_per_m2": null, "work_function_eV": null}, "ground_state": {"method": "r²SCAN", "program": "dft", "energy_above_hull_meV_per_atom": 111, "magnetic_order": "none"}, "notes_on_the_results": {"notes": ["More than 3.5 Å below the face, neighbouring atoms move 3.6 Å against each other as the slab relaxes, so it may no longer be a piece of this crystal. So its figures are unreliable, and none is given as a value.", "The remaining notes are on the crystal's structure and ground state.", "Another structure of this formula, one built by analogy with a form of EuHgPb, in space group P6_3mc, lies 77 meV per atom below the crystal.", "Spin–orbit coupling takes the ground state's density of states at the Fermi level from 0.74 to 1.58 per eV per atom. So large a change may come from a sharp peak, and is then unreliable."], "on_the_method": {"known_error": "None applies, since it gives no value."}}, "run_times": {"this_property": ["The learned potential PET-OMat, first guess at the structure, which DFT may not use (6 atoms): 8 s on 4 vCPUs (AMD EPYC).", "The learned potential PET-OMat, screening and relaxations of candidate slabs, 3 runs (at most 112 atoms): from 56 s (1 face) to 5.6 min (13 faces) on 16 vCPUs, summing to 7.7 min.", "r²SCAN relaxation in a fixed cell, 3 runs (cell with vacuum): from 38 s (30 atoms, 25 k-points, 5 steps) to 1.8 min (24 atoms, 40 k-points, 13 steps) on 16 vCPUs (AMD EPYC), summing to 3.0 min.", "r²SCAN single point, 4 runs: from 14 s (12 atoms, 693 k-points) to 96 s (30 atoms, 56 k-points, cell with vacuum) on 16 vCPUs, summing to 3.6 min.", "r²SCAN single point, 2 runs (6 atoms): 1.9 min (1,320 k-points) and 2.2 min (1,456 k-points) on 4 vCPUs (Intel Xeon).", "Together these used 4.1 vCPU-hours.", "These runs were for 3 cuts of its faces together."]}}